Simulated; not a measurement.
{"formula": "MgCo4Ga5", "space_group": "P4/mmm", "property": "magnetic moments under pressure", "method": {"name": "r²SCAN, from cells of slightly less and more volume with the shape and atoms relaxed, at 0 K", "program": "dft", "known_error": "In our tests of r²SCAN on three strongly magnetic metals, the net moment's fall with pressure was within 12% of the measured one in two of them, but three times too small in YFe₂, and in 29 crystals whose d ln m/d ln V was 1 or more, another meta-GGA found no magnetic order in half, and typically differed by a factor of two in the rest."}, "notes": ["The remaining notes are on the crystal's structure and ground state.", "r²SCAN puts the magnetic metals Cr, Fe and Co too low in energy beside many of their compounds, so one that has been made can seem unstable, most of all where that element is among its competing phases.", "r²SCAN can give a metal moments that are too large, or that the real one lacks, and can choose the wrong order."], "caution": "The crystal's structure or ground state is in some doubt; see the notes after the results.", "values": {"log_moment_slope_with_log_volume": 2.18, "hydrostatic_bulk_modulus_GPa": 124}, "structure": {"cell": {"a": 2.876, "c": 15.613}, "sites": [["Mg", "1a", 0, 0, 0], ["Co", "2g", 0, 0, 0.2292], ["Co", "2g", 0, 0, 0.4102], ["Ga", "1d", 0.5, 0.5, 0.5], ["Ga", "2h", 0.5, 0.5, 0.1371], ["Ga", "2h", 0.5, 0.5, 0.319]], "relaxed_in": "r²SCAN", "starting_structure": "a calculated one from the Alexandria database"}, "ground_state": {"method": "r²SCAN", "program": "dft", "energy_above_hull_meV_per_atom": 61, "magnetic_order": "antiferromagnetic", "kind_of_order_is_decided_in_this_method": false}, "notes_on_the_results": {"notes": ["With 2% less and more volume (steps of 0.02 in ln V), and the shape and atoms relaxed, in the same magnetic order, the pressure changes by +2.61 and −2.35 GPa, which is a bulk modulus of 124 GPa. Each 1% of volume changes a by 0.32% and c by 0.37%.", "The integral of the spin density's size, which is 0.39 μB per atom, changes by −4.33% when squeezed and by +4.41% when stretched, so d ln m/d ln V is 2.18.", "The remaining notes are on the crystal's structure and ground state.", "The magnetic order is undecided, since the lowest states are too close to rank with confidence."]}, "run_times": {"this_property": ["r²SCAN relaxation in a fixed cell, 5 runs (20 atoms, 324 k-points, spin-polarised): from 41 s (3 steps) to 1.8 min (4 steps) on 16 vCPUs (Intel Xeon), summing to 5.2 min."]}}